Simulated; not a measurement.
{"material": "amorphous Ta₄₁Zr₃₅Ti₂₄ oxide", "family": "optical oxide films and glasses", "design": {"base": "Ta", "second": "Zr", "second_percent": 35, "third": "Ti", "third_percent": 24, "fourth": null, "fourth_percent": 0}, "nominal_atomic_percent": {"O": 68.8, "Ta": 12.79, "Ti": 7.49, "Zr": 10.92}, "method": "One cell of this glass, which learned potentials quenched from the melt and DFT then relaxed. One cell's values scatter about the glass's. Springs kept the hot anions from pairing. So fast a quench leaves more disorder than a real glass has, and the composition may really crystallise or unmix. VASP then calculated the cells in r²SCAN+rVV10 at one k-point, without spin. A cell counts as relaxed if no force is over 0.15 eV/Å. A learned potential proposes how the ions follow a strain or a field, and directions in which it slides are pinned. That can leave one cell's modulus a fifth too high. The moduli are Voigt's averages, an upper bound. Neighbours are counted within 1.32 times the cation's usual distance to its three nearest anions, and their means are over the cations. The mean bond length averages each kind of bond's median. The formation energy is from the elements' crystals and molecules, whose runs had their own cutoff and k-meshes, with no correction. The electrons' responses are plain r²SCAN's. The spectrum is of independent electrons on a finer mesh, with the empty bands raised by HSE06's shift. Tauc's line is fitted where α is 30,000 to 200,000 per cm, and no gap is given where it ends well below the cells' lowest transitions. The index is at 633 nm, from ε∞ in a finite field, with that spectrum's dispersion.", "check_against_measurements": {"summary": "Against measurements on dense films and bulk glasses of oxides and oxynitrides, this method's mean error, and its root-mean-square error in a change, were: density 1% low and 5% (45 cases); Young's modulus 18% low and 21% (29 cases); index 1% high and 3% (34 cases); dielectric constant κ 3% low and 37% (76 cases); Tauc gap 13% low and 23% (31 cases, and 1 with no value). Over amorphous materials of all sorts, they were 1% high and 2% for 50 bond lengths, and 1% high and 13% for 53 coordination numbers. No formation energy or thermal conductivity was compared.", "properties": {"density": {"bar": "met", "least_change_taken_as_resolved": "12%"}, "Young's modulus": {"bar": "missed, with an error in a change of 21% (23% among films), against a bar of 11% and 64% for predicting no change", "least_change_taken_as_resolved": "26%"}, "refractive index": {"bar": "missed, with an error in a change of 4.1% among films, against a bar of 3.5% and 19% for predicting no change", "least_change_taken_as_resolved": "7%"}, "dielectric constant κ": {"bar": "missed, with an error in a change of 37% (45% among films), against a bar of 15% and 90% for predicting no change", "least_change_taken_as_resolved": "57%"}, "Tauc gap": {"bar": "missed, with an error in a change of 23%, against a bar of 9% and 39% for predicting no change", "least_change_taken_as_resolved": "26%"}, "mean bond length": {"bar": "missed, with an error in a change of 2.7% among films, against a bar of 2% and 22% for predicting no change", "least_change_taken_as_resolved": "4%"}, "mean coordination number": {"bar": "missed, with an error in a change of 13% (15% among films), against a bar of 10% and 69% for predicting no change", "least_change_taken_as_resolved": "17%"}}}, "known_limit": "In the comparison with measurements, five of nine films with much La or Zr had a calculated κ of 1.6 to 1.8 times the measured one, though two of LaLuO₃ had a third too little. So a rise in κ that comes from adding either may not be real.", "atoms_in_the_cell": {"O": 66, "Ta": 12, "Ti": 7, "Zr": 11}, "density_g_per_cm3": 6.334, "youngs_modulus_gpa": 128.961, "mean_coordination": 5.933, "mean_bond_length_angstrom": 2.022, "formation_energy_ev_per_atom": -3.313, "static_dielectric_constant": 25.46, "refractive_index": 2.226, "tauc_gap_ev": 4.343, "bulk_modulus_gpa": 116.107, "shear_modulus_gpa": 49.039, "electronic_dielectric_constant": 4.737, "hse06_gap_between_levels_at_gamma_ev": 4.108, "failures": [], "structure_from_the_learned_potential": {"cubic_cell_side_angstrom": 10.625, "positions_angstrom": {"O": [[2.792, 8.845, 2.344], [1.501, 7.919, 9.163], [5.476, 4.131, 7.206], [2.975, 7.21, 4.457], [5.289, 6.595, 5.808], [1.986, 8.418, 6.274], [2.346, 2.852, 6.652], [4.546, 10.446, 9.953], [4.089, 7.996, 7.633], [7.74, 2.728, 6.163], [10.561, 6.622, 3.002], [0.305, 5.715, 5.474], [5.854, 9.643, 5.745], [1.062, 1.603, 10.208], [8.127, 5.505, 4.869], [0.36, 9.091, 3.996], [8.415, 7.555, 9.666], [5.782, 3.918, 4.613], [8.23, 0.172, 7.07], [6.298, 1.357, 3.934], [8.427, 3.045, 3.251], [5.3, 6.386, 1.244], [10.433, 3.59, 6.881], [10.259, 4.393, 1.783], [3.52, 2.314, 4.477], [2.202, 5.902, 7.491], [5.345, 4.152, 10.22], [6.395, 1.654, 9.151], [4.894, 1.701, 6.657], [4.459, 3.693, 2.146], [2.621, 10.491, 8.197], [3.532, 2.329, 9.088], [10.297, 5.922, 8.181], [3.177, 4.89, 5.521], [2.82, 6.375, 1.798], [8.105, 5.077, 7.388], [7.63, 7.753, 6.806], [8.902, 0.814, 4.742], [0.865, 6.41, 0.377], [3.416, 1.314, 1.255], [5.985, 9.185, 1.033], [2.136, 3.908, 1.153], [0.755, 0.341, 6.633], [8.223, 4.629, 10.002], [0.05, 8.776, 1.11], [6.435, 9.473, 8.824], [1.773, 9.978, 0.077], [10.094, 8.373, 7.088], [7.144, 4.665, 1.846], [1.618, 4.254, 3.608], [5.837, 6.879, 9.409], [9.305, 10.55, 2.319], [5.467, 8.075, 3.484], [0.168, 2.474, 4.756], [2.947, 10.467, 4.809], [10.313, 10.02, 8.968], [9.543, 2.011, 0.963], [3.027, 5.365, 9.828], [3.701, 8.11, 0.023], [8.127, 8.209, 4.276], [0.408, 4.156, 9.697], [0.887, 1.719, 2.358], [6.432, 1.478, 1.184], [8.3, 6.983, 1.798], [9.215, 2.261, 8.533], [8.296, 10.334, 10.337]], "Ta": [[6.469, 8.008, 5.221], [2.941, 0.773, 10.178], [3.374, 6.814, 6.301], [9.376, 4.104, 8.632], [1.043, 9.271, 7.796], [6.461, 0.118, 10.54], [5.228, 2.995, 8.76], [1.866, 8.061, 0.621], [3.958, 5.04, 0.781], [9.689, 1.643, 3.231], [2.162, 8.902, 4.205], [1.173, 4.054, 5.547]], "Ti": [[7.08, 4.355, 5.989], [4.948, 8.353, 9.162], [4.756, 8.093, 1.862], [4.324, 3.479, 5.636], [0.392, 3.03, 0.589], [1.122, 5.49, 2.236], [1.329, 5.895, 9.138]], "Zr": [[8.414, 9.086, 8.41], [6.728, 0.859, 5.758], [8.708, 5.237, 2.855], [6.355, 2.873, 2.638], [2.714, 2.564, 2.683], [7.295, 6.268, 0.076], [10.281, 0.102, 0.318], [9.342, 6.539, 6.485], [9.428, 8.499, 2.767], [2.888, 0.962, 6.481], [9.724, 1.558, 6.586]]}}, "structure_relaxed_by_dft": {"cubic_cell_side_angstrom": 10.618, "positions_angstrom": {"O": [[2.83, 8.836, 2.336], [1.506, 7.902, 9.153], [5.458, 4.135, 7.189], [3.011, 7.192, 4.437], [5.296, 6.569, 5.815], [2.006, 8.407, 6.258], [2.341, 2.867, 6.656], [4.541, 10.433, 9.965], [4.076, 7.987, 7.632], [7.725, 2.735, 6.153], [10.552, 6.598, 2.998], [0.296, 5.721, 5.45], [5.854, 9.619, 5.727], [1.052, 1.6, 10.201], [8.094, 5.514, 4.857], [0.389, 9.067, 3.991], [8.412, 7.558, 9.671], [5.766, 3.94, 4.597], [8.229, 0.18, 7.073], [6.295, 1.376, 3.94], [8.423, 3.062, 3.267], [5.283, 6.392, 1.248], [10.427, 3.594, 6.873], [10.248, 4.375, 1.78], [3.496, 2.305, 4.488], [2.186, 5.864, 7.464], [5.333, 4.153, 10.221], [6.385, 1.653, 9.145], [4.898, 1.702, 6.662], [4.436, 3.697, 2.155], [2.621, 10.482, 8.196], [3.534, 2.321, 9.062], [10.28, 5.933, 8.161], [3.175, 4.889, 5.494], [2.793, 6.376, 1.787], [8.105, 5.073, 7.36], [7.611, 7.751, 6.839], [8.884, 0.816, 4.747], [0.843, 6.395, 0.362], [3.408, 1.324, 1.241], [5.985, 9.179, 1.041], [2.118, 3.894, 1.147], [0.757, 0.336, 6.63], [8.218, 4.637, 9.986], [0.062, 8.759, 1.123], [6.431, 9.48, 8.828], [1.782, 9.963, 0.095], [10.087, 8.371, 7.08], [7.131, 4.674, 1.84], [1.629, 4.258, 3.6], [5.83, 6.888, 9.403], [9.299, 10.531, 2.336], [5.513, 8.052, 3.488], [0.168, 2.485, 4.743], [2.972, 10.461, 4.808], [10.327, 10.004, 8.984], [9.534, 2.006, 0.998], [3.002, 5.358, 9.829], [3.705, 8.099, 0.023], [8.195, 8.148, 4.34], [0.412, 4.145, 9.67], [0.885, 1.672, 2.364], [6.416, 1.494, 1.183], [8.287, 6.987, 1.808], [9.205, 2.261, 8.534], [8.298, 10.344, 10.34]], "Ta": [[6.485, 7.976, 5.227], [2.923, 0.772, 10.152], [3.373, 6.8, 6.289], [9.363, 4.109, 8.609], [1.032, 9.274, 7.777], [6.456, 0.127, 10.53], [5.225, 3.0, 8.746], [1.863, 8.042, 0.607], [3.955, 5.036, 0.779], [9.677, 1.647, 3.223], [2.192, 8.892, 4.205], [1.177, 4.066, 5.543]], "Ti": [[7.062, 4.363, 5.98], [4.934, 8.367, 9.156], [4.758, 8.099, 1.872], [4.324, 3.485, 5.617], [0.385, 3.037, 0.571], [1.119, 5.474, 2.225], [1.308, 5.887, 9.119]], "Zr": [[8.41, 9.089, 8.416], [6.72, 0.846, 5.762], [8.703, 5.238, 2.859], [6.345, 2.884, 2.627], [2.7, 2.545, 2.682], [7.281, 6.275, 0.084], [10.284, 0.091, 0.343], [9.323, 6.56, 6.447], [9.428, 8.486, 2.783], [2.887, 0.979, 6.474], [9.715, 1.57, 6.572]]}}, "run_times": ["melt and quench on the learned potential PET-MAD-S 1.6 (with VASP's single points, to correct its pressure), 6 runs (96 to 103 atoms): 5,354 to 9,080 s each on 4 vCPUs (AMD EPYC).", "r²SCAN+rVV10 relaxation in VASP, 6 runs (96 to 103 atoms): 477 to 927 s each on 16 vCPUs (AMD EPYC, Intel Xeon).", "r²SCAN response to a field in VASP, 4 runs (96 to 103 atoms): 998 to 2,627 s each on 16 vCPUs (AMD EPYC, Intel Xeon).", "r²SCAN+rVV10 force constants in VASP, 4 runs (96 to 103 atoms): 620 to 1,228 s each on 16 vCPUs (AMD EPYC).", "r²SCAN+rVV10 elastic constants in VASP, 6 runs (96 to 103 atoms): 861 to 1,624 s each on 16 vCPUs (AMD EPYC, Intel Xeon).", "HSE06 levels in VASP, 4 runs (96 to 103 atoms): 220 to 349 s each on 16 vCPUs (AMD EPYC).", "r²SCAN optical spectrum in VASP, 4 runs (96 to 103 atoms): 847 to 1,510 s each on 16 vCPUs (AMD EPYC)."]}